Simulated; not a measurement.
{"formula": "Mg3Ga2Sn", "space_group": "P4/mmm", "property": "electric field gradients and quadrupole couplings", "method": {"name": "r²SCAN", "program": "dft", "known_error": "In our tests on 74 crystals, 83 quadrupole couplings of various elements lay typically 10% from the measured ones, and within 25% four times in five, though small ones can be far off."}, "notes": ["The gradients are for atoms at rest. Vzz is the tensor's principal value of largest size. A coupling is the size of eQVzz/h, for the isotope's tabulated quadrupole moment Q (Stone, IAEA, INDC(NDS)-0833, 2021). A site's number counts its element's sites in the structure's order.", "Spin–orbit coupling is left out, which can move the gradients at and beside Sn. In our tests it moved some heavy elements' by next to nothing, and Bi's in Bi₂Se₃ by over half."], "caution": "Some of these results are doubtful; see the notes after them.", "values": {"sites": {"Mg1": {"Vzz_1e21_V_per_m2": 0.05, "asymmetry": 0.0, "isotope": "25Mg", "quadrupole_coupling_size_MHz": 0.257, "highest_NQR_line_MHz": 0.077}, "Mg2": {"Vzz_1e21_V_per_m2": 0.22, "asymmetry": 0.0, "isotope": "25Mg", "quadrupole_coupling_size_MHz": 1.06, "highest_NQR_line_MHz": 0.319}, "Ga": {"Vzz_1e21_V_per_m2": -3.15, "asymmetry": 0.0, "Vzz_axis": "along c", "isotope": "69Ga", "quadrupole_coupling_size_MHz": 13.0, "highest_NQR_line_MHz": 6.5}, "Sn": {"Vzz_1e21_V_per_m2": -8.21, "asymmetry": 0.0}}}, "structure": {"cell": {"a": 3.169, "c": 12.102}, "sites": [["Mg", "1a", 0, 0, 0], ["Mg", "2g", 0, 0, 0.3104], ["Ga", "2h", 0.5, 0.5, 0.1572], ["Sn", "1d", 0.5, 0.5, 0.5]], "relaxed_in": "r²SCAN", "starting_structure": "a calculated one from the Alexandria database"}, "ground_state": {"method": "r²SCAN", "program": "dft", "energy_above_hull_meV_per_atom": 102, "magnetic_order": "none"}, "notes_on_the_results": {"notes": ["By Löwdin's projections, Ga's p orbital along the axis of Vzz holds 1.10 electrons, and the two across it 0.87 each on average. These counts move charge from anions to cations, so they compare only between sites with like neighbours, and to about 0.03 electron. In our tests such counts followed large changes of a gradient, but not always those of about 10%.", "At Mg1, Mg2 and Sn, a coarser mesh of k-points may change the gradient by up to a quarter, or by 0.04 × 10²¹ V/m² where it is small."]}, "run_times": {"this_property": ["r²SCAN single point with electric field gradients (6 atoms, 3,240 k-points): 8 s on 16 vCPUs (AMD EPYC).", "r²SCAN single point with electric field gradients (6 atoms, 1,536 k-points): 18 s on 4 vCPUs (AMD EPYC).", "r²SCAN single point (6 atoms, 726 k-points): 13 s on 4 vCPUs (AMD EPYC).", "Together these used 4.2 vCPU-minutes."]}}